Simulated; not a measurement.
{"formula": "K3PuSb2Se6", "space_group": "C2/m", "property": "Mössbauer parameters", "of": {"nucleus": "121Sb"}, "method": {"name": "r²SCAN+rVV10", "program": "dft", "known_error": "In our tests its isomer shifts missed 16 measured ones by 0.5 mm/s on average, and its quadrupole couplings missed 83 measured ones of various elements, three of them Sb's, by 10% in the median."}, "notes": ["The parameters are for atoms at rest. Velocities are for the γ ray of 37.13 keV. The coupling is eQVzz, for the ground level's tabulated quadrupole moment Q of −543 mb (Stone, IAEA, INDC(NDS)-0833, 2021).", "The hyperfine field rests on the calculated magnetic order, leaves out its orbital and dipolar parts, and isn't given as a value. At Sb in Pd₂MnSb it was 15% too large (Phys. Rev. C 13, OSTI 7362589).", "The isomer shift is against InSb, from the density at the nucleus by a straight line that is fitted to the measured shifts of 16 sites. In our tests that line put InSb itself at +0.47 mm/s, and not at zero. How well it ranks similar crystals hasn't been tested.", "Spin–orbit coupling is left out, which can move the gradients at and beside Pu and Sb. In our tests it moved some heavy elements' by next to nothing, and Bi's in Bi₂Se₃ by over half.", "The gradients are those of the magnetic state, whose order, uneven filling of the orbitals or slight distortion can give a site a gradient or an asymmetry that the structure's symmetry forbids.", "The remaining notes are on the crystal's structure and ground state.", "A partly filled 5f shell has several states in r²SCAN, and a calculation can end in one that is up to 0.1 eV per atom above the lowest, with another gap and another ranking of the magnetic orders.", "r²SCAN puts the filled 5f levels of plutonium too high and the empty ones too low, so the real gap may be much wider than r²SCAN's.", "With spin–orbit coupling a gap in r²SCAN+rVV10 is usually too narrow, so it needn't be nearer the real one than the gap without.", "r²SCAN+rVV10 can choose the wrong magnetic order, or give one to a crystal that really has none."], "caution": "The crystal's structure or ground state is in some doubt; see the notes after the results.", "structure": {"cell": {"a": 7.335, "b": 12.691, "c": 7.941, "beta": 108.02}, "sites": [["K", "2a", 0, 0, 0], ["K", "4g", 0, 0.3326, 0], ["Pu", "2d", 0, 0.5, 0.5], ["Sb", "4h", 0, 0.1668, 0.5], ["Se", "4i", 0.2325, 0, 0.7113], ["Se", "8j", 0.2384, 0.3316, 0.709]], "relaxed_in": "r²SCAN+rVV10", "starting_structure": "a calculated one from the Alexandria database"}, "values": {"sites": {"Sb": {"isomer_shift_mm_per_s": -8.37, "quadrupole_coupling_mm_per_s": 0.78, "Vzz_1e21_V_per_m2": -1.77, "asymmetry": 0.06, "Vzz_axis": "at 56° to its shortest bond (to Se)", "contact_hyperfine_field_T": null}}}, "ground_state": {"method": "r²SCAN+rVV10", "program": "dft", "energy_above_hull_meV_per_atom": 15, "magnetic_order": "antiferromagnetic", "kind_of_order_is_decided_in_this_method": false}, "notes_on_the_results": {"notes": ["At Sb the calculation gives a contact hyperfine field of size 2.3 T.", "By Löwdin's projections, Sb's valence shell holds 1.95 s and 2.32 p electrons, of which the p orbital along the axis of Vzz holds 0.80 electrons, and the two across it 0.76 each on average. These counts move charge from anions to cations, so they compare only between sites with like neighbours, and to about 0.03 electron. In our tests an imbalance of under 0.2 electron followed the gradient poorly. In a few test crystals an s electron was worth about −19 mm/s of shift, and a p electron +1.", "The remaining notes are on the crystal's structure and ground state.", "The ground state's moments on plutonium are the spins alone, without the orbital moments that spin–orbit coupling brings. The real moments on plutonium, and their order, may be quite different, or they may vanish.", "The magnetic order is undecided, since the lowest states are too close to rank with confidence.", "The ground state's band edges weren't searched for again with spin–orbit coupling, so its gap with that may be too wide."]}, "run_times": {"this_property": ["r²SCAN+rVV10 single point with electric field gradients, with its SCF unconverged (24 atoms, 72 k-points, spin-polarised): 26 min on 16 vCPUs (Intel Xeon).", "r²SCAN+rVV10 single point with electric field gradients (24 atoms, 72 k-points, spin-polarised): 7.9 min on 32 vCPUs (Intel Xeon).", "r²SCAN+rVV10 single point, with its SCF unconverged (24 atoms, 72 k-points, spin-polarised): 7.9 min on 16 vCPUs (AMD EPYC).", "r²SCAN+rVV10 single point (24 atoms, 72 k-points, spin-polarised): 16 min on 32 vCPUs (Intel Xeon).", "Together these used 22 vCPU-hours."]}}